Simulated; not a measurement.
{"formula": "Y6TcO12", "space_group": "R-3", "property": "magnetic ground state among collinear orders", "method": {"name": "r²SCAN", "program": "dft", "known_error": "On insulators without a U in our tests, it told rightly whether a magnet has a net moment or is an antiferromagnet in 124 of 135, missed measured ordered moments by 0.4 μB on average, and gave an order to 9 of 22 that really have none. Its competing phases and elements may have used any of our builds. Put on one zero, their energies agreed within 0.13 meV per atom in nine of ten, but about one magnetic run in fifty ended in another state."}, "notes": ["The moments are spins alone, and a site's is that within a sphere whose radius is about 0.4 of its atom's shortest bond. That holds only a third to three quarters of a 4d or 5d ion's spin."], "caution": "Some of these results are doubtful; see the notes after them.", "values": {"magnetic_order": "ferromagnetic", "kind_of_order_is_decided_in_this_method": false, "net_moment_μB_per_formula_unit": 1.0, "magnetisation_T": 0.046, "site_moments_μB": {"Tc": 0.57}, "list_of_orders": [{"order": "spins opposed in all of the Tc–Tc pairs at 6.43 Å", "energy_meV_per_magnetic_atom": -0.1}, {"order": "spins opposed in 1/3 of the Tc–Tc pairs at 6.43 Å", "energy_meV_per_magnetic_atom": 0.0}, {"order": "parallel spins", "energy_meV_per_magnetic_atom": 0}, {"order": "spins opposed in 2/3 of the Tc–Tc pairs at 6.43 Å", "energy_meV_per_magnetic_atom": 0.3}]}, "structure": {"cell": {"a": 9.744, "c": 9.316}, "sites": [["Y", "18f", 0.0428, 0.2549, 0.6445], ["Tc", "3a", 0, 0, 0], ["O", "18f", 0.0325, 0.2239, 0.4007], ["O", "18f", 0.0392, 0.1839, 0.8893]], "relaxed_in": "r²SCAN", "starting_structure": "a calculated one from the Open Quantum Materials Database"}, "ground_state": {"method": "r²SCAN", "program": "dft", "energy_above_hull_meV_per_atom": 6}, "notes_on_the_results": {"notes": ["By their coarse meshes of k-points, the list's energies can be several meV off.", "The lowest orders that were compared lie within 1 meV per magnetic atom of each other, so in this method the crystal would order only below about 10 K, if at all, unless other pairs of spins couple more strongly.", "The magnetic order is undecided, since the lowest states are too close to rank with confidence. One of them has opposed spins and no net moment, and the values are for another.", "No state is clearly lower than this one, of those found from five collinear starts. The list's distances and energies, per Tc, are from rougher runs with fewer k-points, on the structure relaxed from parallel spins. With the full k-points, and relaxed only where that promised a gain, the best other state lies 0.1 meV per Tc lower. That is so slight that parallel spins are shown by convention. The gap depends on the order: in r²SCAN and on the same k-points, another state, with opposed spins and no net moment, has a gap that is 0.11 eV wider. The list leaves out the state without moments, which lies at +354.", "Without a U, the gap in r²SCAN of a compound with moments on an open d shell can be several times too narrow."]}}